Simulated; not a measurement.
{"subject": "wurtzite CdS with Al on 1.39% of the Cd sites (2.8×10²⁰ cm⁻³)", "series": ["Dopants on 1.39% of the Cd sites of wurtzite CdS (2.8×10²⁰ cm⁻³)", "Al on Cd in wurtzite CdS"], "host": {"name": "wurtzite CdS", "space_group": "P6_3mc", "conventional_vectors_ang": {"a": [2.072, 3.588, 0.0], "b": [2.072, -3.588, 0.0], "c": [0.0, 0.0, -6.736]}, "about": "Its lattice was relaxed beforehand in our DFT code, with r²SCAN+rVV10.", "conduction_edge_at": "Γ", "valence_edge_at": "Γ"}, "cell": {"about": "One neutral dopant in a periodic cell with the undoped lattice, so the dopants form an ordered array, all of them substitutional, with no pairs, clusters or compensating defects. It doesn't show whether so much can be dissolved, or how much of it would be active in a real sample. In particular, one neutral dopant can't form a negative DX centre by taking another's electron.", "formula": "Cd71S72Al", "nearest_dopants_apart_ang": 14.4, "vectors_ang": [[0.0, 14.354, 0.0], [-12.431, 7.177, 0.0], [0.0, 0.0, 20.208]]}, "structure": {"method": "r²SCAN in VASP 6.6.1 (our patched build), on a k-mesh of 3×3×3, through Γ, with our own optimiser. PBEsol first relaxed 6 starts with no symmetry in a cell of 72 atoms: the dopant on its site, with its neighbours moved out or in, with a bond broken in either of two ways, and shaken. r²SCAN then relaxed the lowest few there, each with the symmetry that it nearly had, and the best once more with no symmetry and a bond stretched. The lowest, and up to three others that might be lower at this concentration, were then relaxed in this cell. A form with less symmetry is taken only if it's lower by about 0.03 eV. In r²SCAN, a dopant whose valence differs from the replaced atom's began with a moment, and unless one is given lost it, or was lower without it. A hybrid's own relaxation, which wasn't run, might trap a carrier that this leaves free.", "site": "Cd site, beside 4 S", "point_group": "3m", "keeps_the_site's_symmetry": true, "dopant's_move_ang": 0.01, "bonds_ang": ["S 2.285", "S 2.285", "S 2.285", "S 2.287"], "the_replaced_atom's_bonds_ang": ["S 2.532", "S 2.532", "S 2.532", "S 2.538"], "atoms_near_the_dopant_ang": ["Al 0.000 0.000 0.000", "S 0.000 2.156 -0.758", "S -1.867 -1.078 -0.758", "S 1.867 -1.078 -0.758", "S 0.000 0.000 2.287", "Cd -2.071 -1.196 3.329", "Cd 2.072 -1.196 3.329", "Cd 0.000 2.392 3.329", "Cd 0.000 2.355 -3.369", "Cd -2.081 3.546 0.004", "Cd 4.111 0.029 0.004", "Cd 2.081 3.546 0.004", "Cd -2.030 -3.575 0.004", "Cd -2.040 -1.178 -3.369", "Cd -4.111 0.029 0.004", "Cd 2.030 -3.575 0.004", "Cd 2.040 -1.178 -3.369"]}, "lattice_strain": {"method": "r²SCAN in VASP 6.6.1 (our patched build): the doped cell's stress, less the undoped cell's and corrected for the plane waves' cutoff and the forces left on its atoms, over the host's stiffness. This is the strain that would free the cell, to first order, averaged over the dopant's orientations. It includes the free carriers' own effect. The bands below are at the undoped lattice, and the gap's further change is the undoped host's under this strain, in r²SCAN.", "known_error": "Against measured lattices, for 17 dopants in Si, Ge, diamond, GaAs, GaSb and two oxides, the median error in the strain over the dopants' density was 0.25 Å³, or 9%, with every sign right, which passed our check. In those oxides, Nb's in SrTiO₃ was 1% too large, and Sn's in In₂O₃ 37% too small. It has no layered host.", "mean_linear_strain_percent": -0.037, "by_axis_percent": {"across c": -0.073, "along c": 0.035}, "linear_strain_over_the_dopants'_density_ang3": -1.33, "gap's_further_change_eV": 0.001}, "bands": {"method": "Each method is a self-consistent run in VASP 6.6.1 (our patched build) on the structure above, with a Gaussian smearing of 0.08 eV and no spin–orbit coupling. Our own script unfolds its orbitals by projecting them on the host's Bloch states. A doped cell's band edge is where most of the weight of the host's edge state has gone, so the dopant's own states may lie in the gap beyond it. Where the dopant splits degenerate states, an edge or valley is the mean of those that fold onto one k-point of the cell. Changes are from the same cell with no dopant, and an edge's own shift is against the mean potential at the cores of the host's atoms beyond the dopant's neighbours. A share on an atom is that of the weight within all the atoms' spheres. Carriers count as free where over half of their orbital (or 35%, if that gives a whole number of them) lies on the host's few states nearest the edge, or nearly all on its nearest dozen, and the edge itself holds some. Two filled orbitals that share one such state evenly count as one. The plane waves reach 330 eV, with the PAW files Al_GW, Cd_GW and S_GW. The undoped host's Fermi surface for that many carriers comes from fine k-meshes of its primitive cell, in the same method, at 0 K, and gives the rigid bands' values. The unfolded band's shift and slope at one pair of k-points then give the values with the dopant, and those with the same carriers in a uniform background in its place. Those points lie away from the array's Bragg planes, on HSE06's surface for the nearest of 0.5, 1, 2 or 3 carriers in the cell. An ordered array also slows an orbital just by mixing in the host's states that it folds nearby, as a random alloy wouldn't. So the slope is divided by that which the same mixture of up to 14 of the nearest would have in the rigid bands. The Fermi level and the edges keep the array's repulsion between those states, except among nearly level ones, whose mean is taken. The optical mass is ne²/ε₀ωp², with ωp unscreened, so a measured plasma edge lies lower by about √ε∞. It has no enhancement by phonons. None of these functionals has the carriers' dynamical screening, which narrows a real doped crystal's gap, and only the hybrid has part of their exchange. The absorption edge is the lowest vertical transition that the carriers don't block, whether or not it's allowed, with no excitons or band tails. The band that holds no carriers is taken to shift as its edge does. The array folds host states near the conduction edge onto each other, and the dopant's self-consistent potential mixes them. The scattering potential is the root-mean-square matrix element between those that first become nearly level, about 0.46 eV from the edge and 0.31 Å⁻¹ apart, times the cell's volume. Where a second band is nearly level at the same wavevector, the mean includes the element with it too, which may be zero by symmetry. In the Born approximation the rate of scattering between them goes as its square. It isn't a mobility, and says nothing of scattering between other states. It's left out where the dopant mixes them strongly with further levels.", "known_error": "The masses missed our check against measured plasma energies: for 10 pairs of host and dopant, HSE06's median error was 32%, and the meta-GGAs' 19 to 34%. In HSE06, Mo in In₂O₃ got no mass, and counts as a miss. P in Ge was within 1%, Sn in In₂O₃ about 10% too light, C in GaAs 45% too heavy, and Nb in SrTiO₃ 65% too light. Two labs' masses for Al in ZnO themselves differ by a factor of 1.8. The rise of the absorption edge, or of the Fermi level over the valence edge, missed our check: for 10 donors in oxides and GaN, HSE06's was always above the measured one, by a median of 0.24 eV, or 82%, and the meta-GGAs' by 0.23 to 0.29 eV. It had the right order in 39 of the 41 pairs of one lab's samples that differ by over 0.05 eV. The gap's narrowing by carriers missed our check: for Si in β-Ga₂O₃ and Zn in GaAs, HSE06 gave only about 12% of that inferred from measurements, and the meta-GGAs about 5%. In our tests on F in ZnO and Al in Si, a cutoff of 620 eV with finer grids moved the meta-GGAs' change of gap, Fermi level and mass by at most 1%. For Al in 54 atoms of Si, a finer k-mesh moved HSE06's by 3%, 1% and under 1%. The array's shape matters. For 147 dopants in two shapes of cell, scaled to one concentration, r²SCAN's change of gap differed by a median of 0.012 eV (28% of it), and for one in ten by over 0.04 eV, or more than its own size. Between two shapes of cell, for 120 donors and acceptors in r²SCAN, the dopant's effect on the Fermi level differed by a median of 0.006 eV (2% of its depth), and for one in ten by over 0.04 eV (9%). Its effect on the mass differed by under 4% of the mass for nine in ten.", "r²SCAN, a meta-GGA": {"k_mesh": "3×3×3, through Γ", "spin": "It was run without spin.", "outcome": "Each dopant gives 1 free electron to the host's conduction band, or 2.8×10²⁰ cm⁻³.", "undoped_gap_eV": 1.659, "gap_change_eV": -0.005, "conduction_edge": {"shift_eV": -0.033, "weight_kept_percent": 99, "on_the_dopant_percent": 0.5}, "valence_edge": {"shift_eV": -0.028, "weight_kept_percent": 97, "on_the_dopant_percent": 0.0, "split_between": [{"shift_eV": -0.268, "weight_percent": 9}, {"shift_eV": -0.002, "weight_percent": 87}]}, "free_electrons": {"with_the_dopant": {"fermi_level_above_the_conduction_edge_eV": 0.674, "fermi_level_above_the_valence_edge_eV": 2.328, "absorption_edge's_rise_eV": 0.757, "optical_mass_in_electron_masses": 0.305, "unscreened_plasma_energy_eV": 1.12}, "undoped_in_a_uniform_background": {"gap_change_eV": -0.008, "fermi_level_above_the_conduction_edge_eV": 0.68, "absorption_edge's_rise_eV": 0.76, "optical_mass_in_electron_masses": 0.304, "unscreened_plasma_energy_eV": 1.12}, "undoped_with_rigid_bands": {"fermi_level_above_the_conduction_edge_eV": 0.679, "absorption_edge's_rise_eV": 0.767, "optical_mass_in_electron_masses": 0.304, "optical_mass_by_axis": {"across c": 0.314, "along c": 0.286}, "unscreened_plasma_energy_eV": 1.12, "states_at_the_fermi_level_per_eV_cm3": 8.2e+20}, "rigid_bands'_change_with_spin_orbit_coupling": {"fermi_level's_depth_eV": -0.001, "optical_mass_percent": 0}}, "band_at_the_fermi_surface": {"slope_over_the_undoped_band's": 1.0, "with_only_the_seven_nearest_put_down_to_the_array": 1.0, "with_the_array's_own_slowing": 0.99, "weight_kept_percent": 99, "on_the_dopant_percent": 0.5, "on_the_replaced_atom_when_undoped_percent": 0.7}, "scattering_potential_for_electrons_eV_ang3": 110.0}, "TASK, a meta-GGA made for band gaps": {"k_mesh": "3×3×3, through Γ", "spin": "It was run without spin.", "outcome": "Each dopant gives 1 free electron to the host's conduction band, or 2.8×10²⁰ cm⁻³.", "undoped_gap_eV": 2.785, "gap_change_eV": -0.019, "conduction_edge": {"shift_eV": -0.046, "weight_kept_percent": 99, "on_the_dopant_percent": 0.4}, "valence_edge": {"shift_eV": -0.027, "weight_kept_percent": 97, "on_the_dopant_percent": 0.0, "split_between": [{"shift_eV": -0.275, "weight_percent": 10}, {"shift_eV": 0.001, "weight_percent": 87}]}, "free_electrons": {"with_the_dopant": {"fermi_level_above_the_conduction_edge_eV": 0.568, "fermi_level_above_the_valence_edge_eV": 3.334, "absorption_edge's_rise_eV": 0.637, "optical_mass_in_electron_masses": 0.332, "unscreened_plasma_energy_eV": 1.07}, "undoped_in_a_uniform_background": {"gap_change_eV": -0.025, "fermi_level_above_the_conduction_edge_eV": 0.574, "absorption_edge's_rise_eV": 0.638, "optical_mass_in_electron_masses": 0.33, "unscreened_plasma_energy_eV": 1.08}, "undoped_with_rigid_bands": {"fermi_level_above_the_conduction_edge_eV": 0.571, "absorption_edge's_rise_eV": 0.66, "optical_mass_in_electron_masses": 0.331, "optical_mass_by_axis": {"across c": 0.345, "along c": 0.305}, "unscreened_plasma_energy_eV": 1.07, "states_at_the_fermi_level_per_eV_cm3": 8.9e+20}}, "band_at_the_fermi_surface": {"slope_over_the_undoped_band's": 1.0, "with_only_the_seven_nearest_put_down_to_the_array": 1.0, "with_the_array's_own_slowing": 0.99, "weight_kept_percent": 99, "on_the_dopant_percent": 0.4, "on_the_replaced_atom_when_undoped_percent": 0.7}, "scattering_potential_for_electrons_eV_ang3": 130.0}, "LAK, a meta-GGA made for gaps and bonding": {"k_mesh": "3×3×3, through Γ", "spin": "It was run without spin.", "outcome": "Each dopant gives 1 free electron to the host's conduction band, or 2.8×10²⁰ cm⁻³.", "undoped_gap_eV": 2.002, "gap_change_eV": -0.004, "conduction_edge": {"shift_eV": -0.03, "weight_kept_percent": 99, "on_the_dopant_percent": 0.6}, "valence_edge": {"shift_eV": -0.027, "weight_kept_percent": 97, "on_the_dopant_percent": 0.0, "split_between": [{"shift_eV": -0.262, "weight_percent": 10}, {"shift_eV": 0.001, "weight_percent": 87}]}, "free_electrons": {"with_the_dopant": {"fermi_level_above_the_conduction_edge_eV": 0.621, "fermi_level_above_the_valence_edge_eV": 2.619, "absorption_edge's_rise_eV": 0.703, "optical_mass_in_electron_masses": 0.317, "unscreened_plasma_energy_eV": 1.1}, "undoped_in_a_uniform_background": {"gap_change_eV": 0.0, "fermi_level_above_the_conduction_edge_eV": 0.625, "absorption_edge's_rise_eV": 0.711, "optical_mass_in_electron_masses": 0.316, "unscreened_plasma_energy_eV": 1.1}, "undoped_with_rigid_bands": {"fermi_level_above_the_conduction_edge_eV": 0.625, "absorption_edge's_rise_eV": 0.711, "optical_mass_in_electron_masses": 0.316, "optical_mass_by_axis": {"across c": 0.325, "along c": 0.299}, "unscreened_plasma_energy_eV": 1.1, "states_at_the_fermi_level_per_eV_cm3": 8.5e+20}}, "band_at_the_fermi_surface": {"slope_over_the_undoped_band's": 1.0, "with_only_the_seven_nearest_put_down_to_the_array": 1.0, "with_the_array's_own_slowing": 0.99, "weight_kept_percent": 98, "on_the_dopant_percent": 0.5, "on_the_replaced_atom_when_undoped_percent": 0.7}, "scattering_potential_for_electrons_eV_ang3": 120.0}, "no_result": {"HSE06": "It wasn't run in this cell."}, "agreement": "The methods agree on the number of free carriers. At the undoped lattice the gap changes by no more than 0.01 eV in r²SCAN and LAK, and narrows in TASK. Against the rigid bands', the optical mass changes by no more than 8% in r²SCAN, TASK and LAK."}, "run_times": ["PBEsol relaxation of a doped cell in VASP, 6 runs (72 atoms): 793 to 2,211 s each on 8 vCPUs (AMD EPYC, Intel Xeon).", "r²SCAN relaxation of a doped cell in VASP, 3 runs (72 to 144 atoms): 1,657 to 8,292 s each on 32 vCPUs (AMD EPYC, Intel Xeon).", "r²SCAN bands of the doped cell in VASP (144 atoms): 3,309 s on 32 vCPUs (AMD EPYC).", "r²SCAN bands of the undoped cell in VASP (144 atoms): 1,993 s on 32 vCPUs (AMD EPYC).", "r²SCAN bands of the undoped cell with carriers in a uniform background in VASP (144 atoms): 2,846 s on 32 vCPUs (AMD EPYC).", "TASK bands of the doped cell in VASP (144 atoms): 3,377 s on 32 vCPUs (Intel Xeon).", "TASK bands of the undoped cell in VASP (144 atoms): 6,818 s on 32 vCPUs (Intel Xeon).", "TASK bands of the undoped cell with carriers in a uniform background in VASP (144 atoms): 1,752 s on 32 vCPUs (AMD EPYC).", "LAK bands of the doped cell in VASP (144 atoms): 4,504 s on 32 vCPUs (AMD EPYC).", "LAK bands of the undoped cell in VASP (144 atoms): 3,394 s on 32 vCPUs (AMD EPYC).", "LAK bands of the undoped cell with carriers in a uniform background in VASP (144 atoms): 3,995 s on 32 vCPUs (AMD EPYC).", "r²SCAN stress of the doped cell in VASP (144 atoms): 5,127 s on 32 vCPUs (Intel Xeon).", "r²SCAN stress of the undoped cell in VASP (144 atoms): 5,364 s on 32 vCPUs (AMD EPYC)."]}